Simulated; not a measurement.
{"material": "amorphous SiO₂/largely crystalline HfO₂ with an oxide layer of 75% Lu and 25% La", "family": "dipole layers between amorphous silica and largely crystalline hafnia", "design": {"dopant": "La", "codopant": "Lu", "share": 75}, "added_cations_1e14_per_cm2": {"La": 1.81, "Lu": 5.44}, "method": "Learned potentials made this structure. NEP89 quenched the two films, and PET-MAD relaxed them, and then, with every mass set to 25 u, melted the middle of the stack at 5000 K, held it at 3200 K for 4.5 ps, cooled it to 1400 K in 9 ps and then to 100 K, and relaxed it. r²SCAN at 500 eV (PAW, Γ point, dipole correction) then relaxed it for up to 12 steps, towards 0.12 eV/Å. Atoms tagged 0 stayed where the potentials put them, and those tagged 2 moved as one body. The undoped stacks' and crystalline oxides' values were calculated beforehand in the DFT code, with the same PAW files. A threshold shift is the vacuum step of a blank, which is the same stack with a layer of HfO₂, less this stack's.", "check_against_measurements": "This method missed its check: for six elements, differences between mean shifts were 0.32 V off, where 0.25 was allowed and predicting no change gives 0.44. That supports a large change's direction, and not its size. The other quantities are unchecked. No measured shift was compared for Lu.", "limits": "There is no silicon channel, gate metal or fixed charge, and the layer was put at the interface by hand. The potentials have no explicit long-range electrostatics. PET-MAD's energies favour large dipoles more than r²SCAN's do, so it probably exaggerates differences between layers. The slab's free faces can set its gap. The melt's height is fixed by an assumed volume for each oxide, which the added thickness mostly repeats.", "note": "This is one small glass. Its step scatters from glass to glass by 0.6 to 1.2 V, depending on the layer, so only the mean of many is a prediction. A state's shares are as the DFT code divides it among the atoms, and another division would give other shares.", "zero_of_the_shifts": "The blank only adds HfO₂ to HfO₂, which should shift nothing, yet its vacuum step lies 0.26 ± 0.05 V from that of the stack with no layer, for an unknown cause. So the zero of these shifts is unsure by about that much, and those from the blank were mostly more negative than the measured ones.", "threshold_shift_of_all_cells_V": {"mean": -0.294, "standard_error": 0.073, "cells": 128, "mean_from_the_stack_with_no_layer": -0.029}, "r2SCAN": {"vacuum_step_hafnia_less_silica_eV": -1.822, "slab_gap_eV": 3.499, "highest_filled_state_shares": {"Si": 0.03, "O": 0.94, "Hf": 0.0, "Lu": 0.01, "La": 0.02}, "lowest_empty_state_shares": {"Si": 0.0, "O": 0.47, "Hf": 0.53, "Lu": 0.0, "La": 0.0}, "threshold_shift_V": -0.32, "largest_force_left_eV_per_angstrom": 0.108, "dopants": {"La": {"effective_coordination_number": 6.41, "oxygen_bond_angstrom": 2.503, "share_of_its_oxygens_on_Si": 0.5, "share_of_its_oxygens_on_Hf": 0.5}, "Lu": {"effective_coordination_number": 5.04, "oxygen_bond_angstrom": 2.208, "share_of_its_oxygens_on_Si": 0.58, "share_of_its_oxygens_on_Hf": 0.54}}, "Si_O_Si_bridges": 38, "oxygens_on_one_Si": 20, "O_O_bonds": 0}, "structure_from_the_learned_potentials": {"cell_angstrom": [10.5, 10.5, 29.0], "elements": "Si Si O O O Si O Si Si O O Si O O Si O O O O O O Si O O Si Si Si Si O O O Si O O O O Si O Si O O O O O Si O O O Si O O Si O Si O O Si O O O Si O Si O O O O O Si O Si O Hf O Hf O O O O O O O O O Hf Hf Hf Hf O O O O O O O Hf Hf Hf O O O O O Hf Hf O O O O Hf O Hf O O O Hf O Hf Hf O Hf O O Hf O O O O Hf Hf Hf O Hf O O O O O Hf O Hf O O O O O Lu O Lu O Lu O O O O La Lu O Lu Lu La O O O", "tags": "11010011101110000100101101000010011000100000001101111100010111110011101111111111112121212122211211222122222122221212212212121221212111212111122211111111111111111111", "positions_angstrom": [[8.41, 7.578, 16.518], [5.72, 7.513, 9.489], [6.332, 1.3, 5.093], [1.6, 3.435, 15.241], [5.314, 8.679, 8.3], [4.929, 1.329, 5.947], [6.415, 2.123, 10.013], [7.598, 3.309, 10.292], [9.022, 9.881, 10.208], [9.841, 3.925, 6.82], [1.148, 1.612, 10.862], [4.457, 0.809, 16.846], [9.082, 2.771, 10.837], [1.359, 10.039, 5.34], [8.41, 9.022, 7.287], [3.289, 8.158, 5.52], [5.456, 6.79, 6.316], [5.343, 0.666, 12.009], [3.045, 9.826, 7.533], [9.927, 9.384, 6.858], [4.608, 6.297, 9.886], [8.284, 3.799, 7.282], [7.932, 10.032, 11.359], [3.795, 0.894, 15.379], [10.483, 0.13, 5.985], [10.354, 6.523, 13.272], [7.74, 1.018, 5.867], [6.879, 6.454, 7.011], [4.402, 2.863, 6.027], [0.426, 1.409, 6.855], [9.637, 0.708, 9.465], [3.821, 6.833, 6.299], [3.861, 0.31, 5.256], [1.68, 3.286, 12.682], [6.117, 2.46, 20.227], [8.003, 7.577, 6.682], [0.567, 2.962, 7.246], [3.082, 6.84, 7.777], [10.324, 2.058, 10.014], [7.867, 2.301, 6.854], [8.279, 9.181, 8.879], [9.19, 0.723, 5.114], [6.716, 6.516, 8.63], [3.444, 5.372, 5.673], [4.472, 10.071, 8.306], [1.948, 3.514, 6.672], [4.333, 0.176, 9.818], [1.7, 9.107, 13.186], [2.856, 9.693, 5.902], [8.192, 6.13, 15.771], [6.843, 4.321, 11.264], [3.394, 5.765, 8.942], [5.886, 8.052, 10.995], [5.081, 1.45, 10.618], [8.104, 3.951, 8.874], [0.556, 2.949, 8.864], [3.469, 4.04, 6.622], [3.791, 2.498, 10.874], [7.447, 10.14, 6.649], [3.338, 1.274, 17.912], [7.653, 5.521, 14.294], [2.796, 1.04, 12.808], [2.086, 6.512, 11.254], [9.821, 8.09, 13.345], [3.98, 4.497, 8.127], [5.157, 0.792, 7.48], [0.575, 6.346, 11.834], [10.34, 9.25, 11.031], [2.39, 2.188, 11.713], [7.414, 4.981, 6.586], [0.157, 9.371, 12.651], [9.05, 5.556, 13.432], [7.729, 3.825, 19.364], [4.418, 3.852, 13.466], [7.642, 6.989, 19.676], [8.706, 0.794, 16.652], [8.848, 5.497, 19.1], [7.89, 8.737, 15.518], [7.817, 10.497, 18.972], [2.584, 7.961, 10.828], [4.912, 0.192, 19.648], [9.373, 8.054, 20.163], [2.4, 9.572, 23.898], [4.257, 3.904, 18.828], [2.398, 2.888, 22.373], [7.626, 2.322, 15.736], [5.897, 8.137, 22.378], [0.444, 8.252, 18.901], [4.148, 6.733, 21.892], [5.914, 1.531, 16.975], [9.399, 9.568, 23.903], [7.648, 9.255, 22.086], [2.397, 1.512, 23.845], [9.443, 3.187, 20.256], [3.113, 5.914, 12.402], [4.15, 0.222, 23.47], [2.644, 4.708, 14.069], [4.059, 2.091, 19.586], [2.398, 6.762, 23.848], [0.648, 9.255, 22.083], [0.651, 6.734, 21.892], [9.905, 7.592, 17.162], [0.648, 4.005, 22.08], [5.898, 2.888, 22.373], [7.649, 0.221, 23.471], [2.396, 4.32, 23.899], [7.647, 6.735, 21.892], [2.38, 8.192, 17.03], [4.147, 1.484, 21.889], [7.649, 5.472, 23.472], [0.651, 1.483, 21.887], [9.398, 2.888, 22.372], [4.265, 6.762, 18.584], [5.9, 4.316, 23.902], [6.379, 5.36, 19.917], [4.148, 5.472, 23.474], [7.65, 1.484, 21.888], [2.828, 6.306, 17.268], [0.649, 5.471, 23.47], [9.399, 6.758, 23.846], [0.064, 1.049, 17.247], [4.149, 4.006, 22.085], [7.241, 4.005, 14.654], [9.398, 8.137, 22.377], [2.245, 2.647, 20.251], [4.152, 9.258, 22.081], [9.398, 1.508, 23.841], [7.954, 3.434, 17.461], [2.4, 8.138, 22.376], [6.716, 0.157, 20.414], [0.649, 0.222, 23.469], [1.167, 5.457, 18.005], [4.236, 5.42, 20.064], [1.14, 0.538, 15.631], [5.898, 9.566, 23.907], [6.066, 8.432, 20.261], [9.399, 4.318, 23.9], [2.182, 8.296, 19.971], [0.699, 1.87, 14.166], [6.711, 1.003, 14.504], [0.847, 4.001, 19.653], [5.9, 1.506, 23.84], [7.649, 4.006, 22.083], [5.896, 6.757, 23.848], [9.617, 2.602, 15.098], [0.426, 2.877, 17.968], [4.849, 1.768, 13.766], [3.487, 5.695, 15.585], [5.311, 5.446, 12.115], [7.381, 7.795, 17.805], [3.998, 8.874, 18.993], [0.881, 6.008, 14.432], [4.433, 9.113, 13.739], [0.406, 10.118, 18.507], [10.251, 0.338, 13.205], [10.219, 4.631, 16.339], [2.795, 9.423, 15.101], [4.786, 9.691, 17.051], [7.036, 9.993, 17.067], [3.509, 9.476, 11.91], [6.874, 9.216, 13.13], [2.166, 5.498, 9.944], [2.309, 5.242, 20.292], [6.54, 6.42, 13.564]]}, "structure_after_r2SCAN": {"cell_angstrom": [10.5, 10.5, 29.0], "elements": "Si Si O O O Si O Si Si O O Si O O Si O O O O O O Si O O Si Si Si Si O O O Si O O O O Si O Si O O O O O Si O O O Si O O Si O Si O O Si O O O Si O Si O O O O O Si O Si O Hf O Hf O O O O O O O O O Hf Hf Hf Hf O O O O O O O Hf Hf Hf O O O O O Hf Hf O O O O Hf O Hf O O O Hf O Hf Hf O Hf O O Hf O O O O Hf Hf Hf O Hf O O O O O Hf O Hf O O O O O Lu O Lu O Lu O O O O La Lu O Lu Lu La O O O", "tags": "11010011101110000100101101000010011000100000001101111100010111110011101111111111112121212122211211222122222122221212212212121221212111212111122211111111111111111111", "positions_angstrom": [[8.604, 7.868, 16.31], [5.748, 7.526, 9.47], [6.332, 1.3, 5.093], [1.743, 3.546, 15.049], [5.314, 8.679, 8.3], [4.929, 1.329, 5.947], [6.428, 2.182, 9.972], [7.601, 3.358, 10.3], [9.003, 9.948, 10.175], [9.841, 3.925, 6.82], [1.125, 1.698, 10.895], [4.599, 1.002, 16.65], [9.073, 2.811, 10.858], [1.359, 10.039, 5.34], [8.41, 9.022, 7.287], [3.289, 8.158, 5.52], [5.456, 6.79, 6.316], [5.29, 0.78, 11.951], [3.045, 9.826, 7.533], [9.927, 9.384, 6.858], [4.622, 6.332, 9.858], [8.284, 3.799, 7.282], [7.892, 10.163, 11.288], [3.92, 1.072, 15.199], [10.483, 0.13, 5.985], [10.403, 6.691, 13.147], [7.74, 1.018, 5.867], [6.879, 6.454, 7.011], [4.402, 2.863, 6.027], [0.426, 1.409, 6.855], [9.62, 0.766, 9.424], [3.821, 6.833, 6.299], [3.861, 0.31, 5.256], [1.757, 3.59, 12.478], [6.491, 2.693, 19.999], [8.003, 7.577, 6.682], [0.567, 2.962, 7.246], [3.082, 6.84, 7.777], [10.298, 2.099, 10.018], [7.867, 2.301, 6.854], [8.279, 9.181, 8.879], [9.19, 0.723, 5.114], [6.716, 6.516, 8.63], [3.444, 5.372, 5.673], [4.472, 10.071, 8.306], [1.948, 3.514, 6.672], [4.325, 0.22, 9.791], [1.701, 9.295, 13.136], [2.856, 9.693, 5.902], [8.394, 6.402, 15.602], [6.852, 4.386, 11.262], [3.409, 5.775, 8.932], [5.999, 7.978, 10.985], [5.078, 1.525, 10.536], [8.104, 3.951, 8.874], [0.556, 2.949, 8.864], [3.469, 4.04, 6.622], [3.802, 2.594, 10.73], [7.447, 10.14, 6.649], [3.541, 1.527, 17.745], [7.767, 5.745, 14.182], [2.782, 1.314, 12.77], [2.15, 6.705, 11.177], [9.845, 8.236, 13.325], [3.98, 4.497, 8.127], [5.157, 0.792, 7.48], [0.623, 6.597, 11.712], [10.321, 9.357, 11.013], [2.406, 2.408, 11.592], [7.414, 4.981, 6.586], [0.143, 9.526, 12.625], [9.113, 5.704, 13.253], [8.025, 4.06, 19.129], [4.5, 4.118, 13.385], [8.021, 7.237, 19.43], [8.835, 0.94, 16.407], [9.083, 5.726, 18.721], [7.954, 8.989, 15.338], [8.197, 10.726, 18.771], [2.65, 8.14, 10.693], [5.324, 0.449, 19.326], [9.731, 8.258, 19.924], [2.766, 9.83, 23.643], [4.744, 4.136, 18.582], [2.764, 3.146, 22.118], [7.786, 2.486, 15.507], [6.263, 8.394, 22.123], [0.809, 8.561, 18.619], [4.514, 6.991, 21.637], [6.059, 1.714, 16.789], [9.765, 9.826, 23.648], [8.013, 9.513, 21.83], [2.763, 1.769, 23.59], [9.763, 3.477, 20.017], [3.177, 6.183, 12.355], [4.516, 0.48, 23.215], [2.733, 4.93, 13.988], [4.434, 2.346, 19.314], [2.764, 7.02, 23.593], [1.014, 9.513, 21.827], [1.017, 6.992, 21.636], [10.088, 8.011, 16.934], [1.014, 4.263, 21.825], [6.264, 3.146, 22.118], [8.015, 0.479, 23.216], [2.762, 4.578, 23.644], [8.012, 6.993, 21.637], [2.446, 8.303, 17.091], [4.513, 1.742, 21.634], [8.014, 5.729, 23.216], [1.016, 1.741, 21.632], [9.764, 3.145, 22.117], [4.671, 7.022, 18.367], [6.265, 4.574, 23.647], [6.745, 5.608, 19.768], [4.514, 5.73, 23.218], [8.015, 1.741, 21.633], [2.984, 6.406, 17.372], [1.015, 5.729, 23.215], [9.764, 7.016, 23.59], [0.18, 1.26, 17.026], [4.514, 4.264, 21.829], [7.362, 4.243, 14.585], [9.764, 8.395, 22.122], [2.653, 3.002, 20.014], [4.517, 9.516, 21.826], [9.764, 1.765, 23.586], [8.208, 3.55, 17.267], [2.765, 8.396, 22.12], [7.086, 0.407, 20.188], [1.015, 0.48, 23.214], [1.171, 5.642, 17.769], [4.686, 5.672, 19.807], [1.287, 0.699, 15.473], [6.264, 9.824, 23.652], [6.414, 8.692, 20.038], [9.765, 4.576, 23.645], [2.523, 8.598, 19.83], [0.862, 2.015, 13.963], [6.785, 1.247, 14.295], [1.138, 4.211, 19.338], [6.265, 1.764, 23.585], [8.015, 4.264, 21.828], [6.261, 7.015, 23.592], [9.768, 2.759, 14.912], [0.667, 3.047, 17.763], [4.922, 2.043, 13.623], [3.459, 5.838, 15.621], [5.398, 5.699, 12.021], [7.586, 8.047, 17.616], [4.356, 9.078, 18.875], [0.937, 6.162, 14.286], [4.411, 9.199, 13.642], [0.676, 10.424, 18.325], [10.24, 0.494, 13.151], [10.318, 4.8, 16.114], [2.886, 9.563, 15.073], [4.868, 9.873, 16.845], [7.181, 10.207, 16.942], [3.436, 9.674, 11.868], [6.85, 9.351, 13.071], [2.195, 5.582, 9.954], [2.716, 5.585, 19.603], [6.633, 6.651, 13.507]]}, "run_times": ["melt and quench of 2 cells with the learned potential PET-MAD, 64 runs (164 atoms): 2,063 to 4,478 s each on 4 vCPUs (AMD EPYC, Intel Xeon).", "r²SCAN relaxation, 128 runs (164 atoms): 134 to 1,118 s each on 16 vCPUs (AMD EPYC, Intel Xeon).", "HSE06 single point, 4 runs (164 atoms): 460 to 933 s each on 16 vCPUs (AMD EPYC, Intel Xeon)."]}